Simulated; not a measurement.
{"formula": "Y2MnGe3", "space_group": "Pmm2", "property": "electric field gradients and quadrupole couplings", "method": {"name": "r²SCAN", "program": "dft", "known_error": "In our tests on 74 crystals, none a known magnet or with a U, 83 quadrupole couplings lay typically 10% from the measured ones, but small ones can be far off, and in four salts with nearly degenerate d orbitals Fe's Mössbauer splittings were mostly 1.6 to 3 times too large."}, "notes": ["The gradients are for atoms at rest. Vzz is the tensor's principal value of largest size. A coupling is the size of eQVzz/h, for the isotope's tabulated quadrupole moment Q (Stone, IAEA, INDC(NDS)-0833, 2021). A site's number counts its element's sites in the structure's order.", "The gradients are those of the magnetic state, whose order, uneven filling of the orbitals or slight distortion can give a site a gradient or an asymmetry that the structure's symmetry forbids. Where it makes a site's atoms differ, the largest is given. An NQR line leaves out the hyperfine field of that order, which would split it.", "The remaining notes are on the crystal's structure and ground state.", "r²SCAN can give a metal moments that are too large, or that the real one lacks, and can choose the wrong order."], "caution": "Some of these results are doubtful; see the notes after them.", "structure": {"cell": {"a": 4.029, "b": 4.289, "c": 7.249}, "sites": [["Y", "1a", 0, 0, 0], ["Y", "1b", 0, 0.5, 0.5107], ["Mn", "1c", 0.5, 0, 0.3345], ["Ge", "1c", 0.5, 0, 0.6664], ["Ge", "1d", 0.5, 0.5, 0.1806], ["Ge", "1d", 0.5, 0.5, 0.8414]], "relaxed_in": "r²SCAN", "starting_structure": "a guess, made by putting other elements into a known structure and scaling its cell"}, "values": {"sites": {"Y1": {"Vzz_1e21_V_per_m2": 2.53, "asymmetry": 0.95}, "Y2": {"Vzz_1e21_V_per_m2": 1.61, "asymmetry": 0.27}, "Mn": {"Vzz_1e21_V_per_m2": 3.86, "asymmetry": 0.17, "Vzz_axis": "along a", "isotope": "55Mn", "quadrupole_coupling_size_MHz": 30.8, "highest_NQR_line_MHz": 9.2}, "Ge1": {"Vzz_1e21_V_per_m2": 10.5, "asymmetry": 0.18, "isotope": "73Ge", "quadrupole_coupling_size_MHz": 49.9, "highest_NQR_line_MHz": 8.3}, "Ge2": {"Vzz_1e21_V_per_m2": -9.19, "asymmetry": 0.93, "isotope": "73Ge", "quadrupole_coupling_size_MHz": 43.6, "highest_NQR_line_MHz": 6.73}, "Ge3": {"Vzz_1e21_V_per_m2": -8.59, "asymmetry": 0.74, "isotope": "73Ge", "quadrupole_coupling_size_MHz": 40.7, "highest_NQR_line_MHz": 6.48}}}, "ground_state": {"method": "r²SCAN", "program": "dft", "energy_above_hull_meV_per_atom": 133, "magnetic_order": "ferromagnetic", "kind_of_order_is_decided_in_this_method": false}, "notes_on_the_results": {"notes": ["By Löwdin's projections, Mn's d orbitals hold 5.62 electrons, and dxy + dx²−y² − (dxz + dyz)/2 − dz² is +0.09, with z along the axis of Vzz. These counts move charge from anions to cations, so they compare only between sites with like neighbours, and to about 0.03 electron. A positive imbalance makes Vzz more positive, but uneven p orbitals, which aren't counted, often outweigh it.", "At Y1, Y2, Ge1, Ge2 and Ge3, a coarser mesh of k-points may change the gradient by up to a quarter, or by 0.04 × 10²¹ V/m² where it is small.", "Where the asymmetry is near 1, Vzz's sign and axis say little.", "The remaining notes are on the crystal's structure and ground state.", "The magnetic order is undecided, since the lowest states are too close to rank with confidence."]}, "run_times": {"this_property": ["r²SCAN single point with electric field gradients, 2 runs (6 atoms, spin-polarised): 54 s (1,452 k-points) and 2.0 min (3,120 k-points) on 16 vCPUs (AMD EPYC).", "r²SCAN single point (6 atoms, 672 k-points, spin-polarised): 1.7 min on 4 vCPUs (AMD EPYC).", "Together these used 53 vCPU-minutes."]}}